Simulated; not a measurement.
{"material": "amorphous Hf₀.₅La₀.₅O₁.₂₇N₀.₃₂ on In₂AsP", "family": "amorphous insulators on silicon, germanium and other cubic channels", "design": {"channel": "In2AsP", "host": "La", "guest": "Hf", "share": 0.5, "nitrogen": 0.2}, "what": "one cell of amorphous Hf₀.₅La₀.₅O₁.₂₇N₀.₃₂", "formula": "Hf19La19N13O47", "method": "Quenched from the melt with the learned potential PET-MAD, which also gave the vibrations, and relaxed with its cell in r²SCAN (our DFT code). The gap with vibrations is from one snapshot, so its difference from the gap at rest is noisy. A gap is at Γ. It passes over one filled level for every 20 anions, and up to as many empty ones that are spread over fewer than ten atoms. The optical permittivity is from r²SCAN in VASP.", "check_against_measurements": {"summary": "This method failed its check, against internal photoemission from one group on 12 channels and photoemission from seven groups on silicon. Between channels, a change in the insulator's conduction edge over the channel's valence edge was 0.68 eV off (root mean square), where 0.5 was allowed and predicting no change gives 0.70. A change of insulator was 0.69 eV off for electrons, against 0.64, and 0.87 for holes, against 0.92. Without silica, both were about twice as far off as predicting no change. Against internal photoemission, the conduction edges of insulators other than silica lay 0.5 eV too low on silicon, on average, and 0.5 eV too high on germanium. Barriers for holes were 0.7 eV too high on average, and Al₂O₃'s and HfO₂'s on silicon 0.9 to 2.3 eV too high. Nine of the alloy channels weren't compared, SiGe among them. The channel's gap, which the barrier for electrons subtracts, is unchecked, as are the density, the permittivity and the bonds.", "properties": {}}, "caveats": ["By our own rule, a cell is partly crystallised if its cations' strongest Bragg peak is over half a perfect crystal's. Glassy ones have 0.15 to 0.4 of it, and some lie between.", "The hybrid's gaps of these glasses can miss those of real films by about 2 eV either way. Silica's is 9.9 eV against a measured 8.9 (Afanas'ev and Stesmans, 2000)."], "quench_ps": 14.1, "partly_crystallised": false, "density_g_cm3": 7.602, "optical_permittivity_zz": 4.804, "gap_ev": {"r2scan": 3.331, "hse06": 4.177, "dielectric_dependent_pbe0": 4.585, "dielectric_dependent_pbe0_with_vibrations": 4.322}, "cations": {"Hf": {"anions_around": 5.632, "median_bond_angstrom": 2.092}, "La": {"anions_around": 6.526, "median_bond_angstrom": 2.497}}, "largest_force_left_ev_angstrom": 0.036, "structure_from_learned_potential": {"lattice_angstrom": [[11.478, 0.0, 0.0], [0.0, 11.478, 0.0], [0.0, 0.0, 11.478]], "sites_fractional": [["O", 0.3981, 0.6261, 0.3228], ["Hf", 0.8897, 0.1766, 0.5192], ["Hf", 0.975, 0.367, 0.2397], ["N", 0.896, 0.5225, 0.2497], ["Hf", 0.8773, 0.0523, 0.2482], ["Hf", 0.2214, 0.5644, 0.3081], ["O", 0.3214, 0.2283, 0.1764], ["O", 0.1604, 0.6678, 0.1761], ["La", 0.3396, 0.0661, 0.0269], ["O", 0.1989, 0.0131, 0.6998], ["O", 0.9724, 0.0161, 0.1089], ["O", 0.5933, 0.4195, 0.8063], ["N", 0.9176, 0.5218, 0.855], ["N", 0.5163, 0.0803, 0.2789], ["La", 0.551, 0.8812, 0.2236], ["La", 0.2395, 0.5579, 0.7668], ["O", 0.7683, 0.294, 0.9556], ["O", 0.5989, 0.2496, 0.5585], ["O", 0.759, 0.1756, 0.3897], ["Hf", 0.3719, 0.1622, 0.3325], ["O", 0.6523, 0.6823, 0.2628], ["La", 0.9661, 0.1978, 0.9946], ["N", 0.1203, 0.4177, 0.6677], ["O", 0.397, 0.0733, 0.5104], ["O", 0.0604, 0.2081, 0.5681], ["O", 0.1825, 0.6792, 0.9218], ["O", 0.245, 0.0371, 0.3054], ["O", 0.7082, 0.4768, 0.4393], ["O", 0.8872, 0.2213, 0.1909], ["La", 0.6937, 0.2164, 0.7809], ["N", 0.0518, 0.3761, 0.0804], ["Hf", 0.4532, 0.3709, 0.9108], ["O", 0.2683, 0.7328, 0.6243], ["Hf", 0.5592, 0.584, 0.755], ["N", 0.496, 0.2097, 0.9557], ["O", 0.8982, 0.8582, 0.2685], ["O", 0.2897, 0.4445, 0.9545], ["La", 0.0235, 0.5856, 0.0313], ["Hf", 0.5228, 0.8392, 0.871], ["O", 0.4813, 0.3307, 0.3663], ["La", 0.3421, 0.6614, 0.0457], ["La", 0.1572, 0.8801, 0.2015], ["Hf", 0.8833, 0.673, 0.7427], ["O", 0.0062, 0.2584, 0.814], ["La", 0.5254, 0.5, 0.2304], ["La", 0.4262, 0.366, 0.5635], ["O", 0.7083, 0.6524, 0.8046], ["Hf", 0.824, 0.6928, 0.2363], ["O", 0.2637, 0.2589, 0.4736], ["O", 0.0633, 0.5567, 0.4485], ["La", 0.6618, 0.7096, 0.5008], ["La", 0.1894, 0.2252, 0.7566], ["O", 0.2768, 0.5051, 0.4839], ["N", 0.5009, 0.5803, 0.5889], ["O", 0.9491, 0.3482, 0.429], ["N", 0.9615, 0.0489, 0.4068], ["La", 0.8189, 0.8889, 0.0156], ["Hf", 0.3783, 0.672, 0.491], ["O", 0.7284, 0.012, 0.1638], ["La", 0.6045, 0.0455, 0.4842], ["N", 0.8059, 0.0375, 0.5949], ["O", 0.3142, 0.4861, 0.1755], ["La", 0.7446, 0.5018, 0.9714], ["O", 0.3601, 0.3598, 0.7548], ["Hf", 0.1098, 0.7044, 0.5371], ["O", 0.8611, 0.6941, 0.4191], ["Hf", 0.8763, 0.8883, 0.4669], ["Hf", 0.2264, 0.3482, 0.0898], ["La", 0.1275, 0.8647, 0.8352], ["Hf", 0.1299, 0.3723, 0.493], ["Hf", 0.8825, 0.5204, 0.44], ["Hf", 0.7738, 0.9285, 0.7263], ["O", 0.7847, 0.046, 0.8673], ["O", 0.2035, 0.2075, 0.9683], ["N", 0.8467, 0.6858, 0.0611], ["O", 0.061, 0.6881, 0.7074], ["Hf", 0.6565, 0.3166, 0.3983], ["O", 0.8804, 0.5397, 0.6179], ["N", 0.594, 0.9082, 0.7209], ["La", 0.6409, 0.1921, 0.1104], ["N", 0.4453, 0.6757, 0.85], ["N", 0.8163, 0.7905, 0.6173], ["O", 0.1424, 0.3963, 0.3023], ["O", 0.3814, 0.9347, 0.8636], ["Hf", 0.9517, 0.4032, 0.7268], ["O", 0.4748, 0.8166, 0.4835], ["O", 0.5313, 0.4857, 0.029], ["O", 0.9106, 0.8346, 0.8324], ["O", 0.8317, 0.2928, 0.6516], ["La", 0.1543, 0.0464, 0.4898], ["O", 0.3644, 0.8458, 0.138], ["O", 0.6661, 0.3522, 0.2245], ["La", 0.384, 0.9281, 0.6471], ["O", 0.1718, 0.9365, 0.0093], ["O", 0.705, 0.8903, 0.405], ["O", 0.2184, 0.7285, 0.399], ["O", 0.0482, 0.8594, 0.514], ["O", 0.6074, 0.8574, 0.0187]]}, "structure_after_r2scan": {"lattice_angstrom": [[11.878, -0.452, -0.124], [-0.452, 10.958, 0.05], [-0.124, 0.05, 11.707]], "sites_fractional": [["O", 0.4021, 0.6286, 0.3307], ["Hf", 0.8851, 0.1779, 0.5236], ["Hf", 0.9847, 0.3624, 0.2518], ["N", 0.9112, 0.5186, 0.2578], ["Hf", 0.8614, 0.0485, 0.2525], ["Hf", 0.2232, 0.5748, 0.3131], ["O", 0.3457, 0.2495, 0.1713], ["O", 0.1539, 0.6795, 0.1883], ["La", 0.3427, 0.057, 0.0324], ["O", 0.2003, 0.0153, 0.6872], ["O", 0.9713, 0.034, 0.1194], ["O", 0.5783, 0.4277, 0.8011], ["N", 0.9119, 0.5228, 0.8521], ["N", 0.5111, 0.0669, 0.26], ["La", 0.583, 0.8733, 0.1983], ["La", 0.2599, 0.5604, 0.7668], ["O", 0.7572, 0.2919, 0.9558], ["O", 0.5924, 0.2365, 0.5648], ["O", 0.7501, 0.1783, 0.4], ["Hf", 0.385, 0.1486, 0.323], ["O", 0.6545, 0.6614, 0.2537], ["La", 0.9353, 0.2048, 0.9964], ["N", 0.1175, 0.4335, 0.6783], ["O", 0.3938, 0.078, 0.4893], ["O", 0.0476, 0.2073, 0.5822], ["O", 0.1739, 0.6695, 0.9101], ["O", 0.233, 0.0454, 0.2952], ["O", 0.7215, 0.4758, 0.4543], ["O", 0.8719, 0.2267, 0.1986], ["La", 0.6813, 0.1992, 0.7804], ["N", 0.0599, 0.3703, 0.0931], ["Hf", 0.452, 0.3574, 0.9061], ["O", 0.2838, 0.7461, 0.6279], ["Hf", 0.5642, 0.6021, 0.7507], ["N", 0.4966, 0.1883, 0.9365], ["O", 0.8931, 0.8503, 0.2304], ["O", 0.3023, 0.4449, 0.9561], ["La", 0.0189, 0.5753, 0.028], ["Hf", 0.5116, 0.8484, 0.8941], ["O", 0.4756, 0.3212, 0.3766], ["La", 0.3072, 0.6887, 0.0487], ["La", 0.1051, 0.8929, 0.2145], ["Hf", 0.8874, 0.675, 0.7365], ["O", 0.0079, 0.2618, 0.8269], ["La", 0.4963, 0.4776, 0.2236], ["La", 0.4266, 0.3558, 0.5713], ["O", 0.7186, 0.6574, 0.8047], ["Hf", 0.8239, 0.6737, 0.228], ["O", 0.2492, 0.2642, 0.5228], ["O", 0.0685, 0.5709, 0.4539], ["La", 0.6573, 0.6854, 0.4707], ["La", 0.179, 0.2258, 0.7588], ["O", 0.2753, 0.5145, 0.4967], ["N", 0.5017, 0.5826, 0.5885], ["O", 0.952, 0.3495, 0.4371], ["N", 0.9525, 0.0549, 0.4053], ["La", 0.8326, 0.8816, 0.009], ["Hf", 0.3844, 0.6816, 0.4958], ["O", 0.7255, 0.0202, 0.1438], ["La", 0.6047, 0.0255, 0.4811], ["N", 0.7992, 0.0251, 0.5943], ["O", 0.297, 0.5035, 0.1719], ["La", 0.7323, 0.511, 0.9592], ["O", 0.3512, 0.3575, 0.755], ["Hf", 0.125, 0.7181, 0.5414], ["O", 0.8546, 0.698, 0.4103], ["Hf", 0.8715, 0.8868, 0.4804], ["Hf", 0.23, 0.3429, 0.0814], ["La", 0.1353, 0.8683, 0.8348], ["Hf", 0.1299, 0.3839, 0.5105], ["Hf", 0.8938, 0.5243, 0.444], ["Hf", 0.762, 0.9187, 0.7303], ["O", 0.7969, 0.0479, 0.8608], ["O", 0.214, 0.1978, 0.9682], ["N", 0.8492, 0.6673, 0.0583], ["O", 0.0613, 0.7186, 0.7013], ["Hf", 0.6512, 0.3152, 0.4092], ["O", 0.9008, 0.54, 0.6164], ["N", 0.587, 0.9299, 0.7439], ["La", 0.634, 0.2081, 0.1069], ["N", 0.454, 0.6737, 0.8535], ["N", 0.7965, 0.7781, 0.6143], ["O", 0.1454, 0.3981, 0.3249], ["O", 0.3558, 0.9241, 0.8549], ["Hf", 0.9523, 0.4015, 0.7321], ["O", 0.4996, 0.8259, 0.4886], ["O", 0.5447, 0.4365, 0.0375], ["O", 0.9137, 0.8398, 0.8267], ["O", 0.8289, 0.285, 0.6587], ["La", 0.1514, 0.0631, 0.4866], ["O", 0.4339, 0.8605, 0.0627], ["O", 0.6506, 0.3566, 0.2425], ["La", 0.3873, 0.9482, 0.6585], ["O", 0.1809, 0.8962, 0.036], ["O", 0.7284, 0.9038, 0.3789], ["O", 0.235, 0.7429, 0.4078], ["O", 0.0448, 0.8572, 0.4909], ["O", 0.6424, 0.8326, 0.0023]]}, "run_times": ["r²SCAN and HSE06 on the channel's crystal in our DFT code (8 atoms): 118 s on 16 vCPUs (AMD EPYC).", "melt, quench and vibrations of the glass with PET-MAD, 6 runs (98 atoms): 749 to 2,158 s each on 4 vCPUs (AMD EPYC, Intel Xeon).", "r²SCAN relaxation of the glass in our DFT code, 6 runs (98 atoms): 384 to 1,051 s each on 16 vCPUs (AMD EPYC, Intel Xeon).", "levels of the glass in our DFT code, once with HSE06 and twice with dielectric-dependent PBE0, 6 runs (98 atoms): 467 to 2,624 s each on 16 vCPUs (AMD EPYC, Intel Xeon).", "melt and quench of the insulator on the channel with PET-MAD, 10 runs (239 atoms): 798 to 1,563 s each on 16 vCPUs (AMD EPYC, Intel Xeon).", "r²SCAN relaxation of the stack in our DFT code, 10 runs (239 atoms): 393 to 799 s each on 16 vCPUs (AMD EPYC, Intel Xeon)."]}